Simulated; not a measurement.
{"material": "amorphous SiO₂/largely crystalline HfO₂ with an oxide layer of 50% Al and 50% Y", "family": "dipole layers between amorphous silica and largely crystalline hafnia", "design": {"dopant": "Y", "codopant": "Al", "share": 50}, "added_cations_1e14_per_cm2": {"Al": 3.63, "Y": 3.63}, "method": "Learned potentials made this structure. NEP89 quenched the two films, and PET-MAD relaxed them, and then, with every mass set to 25 u, melted the middle of the stack at 5000 K, held it at 3200 K for 4.5 ps, cooled it to 1400 K in 9 ps and then to 100 K, and relaxed it. r²SCAN at 500 eV (PAW, Γ point, dipole correction) then relaxed it for up to 12 steps, towards 0.12 eV/Å. Atoms tagged 0 stayed where the potentials put them, and those tagged 2 moved as one body. The undoped stacks' and crystalline oxides' values were calculated beforehand in the DFT code, with the same PAW files. A threshold shift is the vacuum step of a blank, which is the same stack with a layer of HfO₂, less this stack's.", "check_against_measurements": "This method missed its check: for six elements, differences between mean shifts were 0.32 V off, where 0.25 was allowed and predicting no change gives 0.44. That supports a large change's direction, and not its size. The other quantities are unchecked. Measured with Al alone, in other stacks: +40 mV for each 10¹⁴/cm² (Suarez-Segovia et al., IEEE Electron Device Letters), and +0.12 V for 0.56 nm of its oxide (Zheng et al., IEEE Transactions on Electron Devices, 2022). Measured with Y alone, in other stacks: −0.14 V for 0.1 nm of its oxide, and −0.22 V for 0.7 nm (Zheng et al., IEEE Transactions on Electron Devices, 2022).", "limits": "There is no silicon channel, gate metal or fixed charge, and the layer was put at the interface by hand. The potentials have no explicit long-range electrostatics. PET-MAD's energies favour large dipoles more than r²SCAN's do, so it probably exaggerates differences between layers. The slab's free faces can set its gap. The melt's height is fixed by an assumed volume for each oxide, which the added thickness mostly repeats.", "note": "This is one small glass. Its step scatters from glass to glass by 0.6 to 1.2 V, depending on the layer, so only the mean of many is a prediction. A state's shares are as the DFT code divides it among the atoms, and another division would give other shares.", "zero_of_the_shifts": "The blank only adds HfO₂ to HfO₂, which should shift nothing, yet its vacuum step lies 0.26 ± 0.05 V from that of the stack with no layer, for an unknown cause. So the zero of these shifts is unsure by about that much, and those from the blank were mostly more negative than the measured ones. This layer's mean shift is negative from the blank and positive from the stack with no layer, so the calculation doesn't show which way it moves a threshold.", "threshold_shift_of_all_cells_V": {"mean": -0.181, "standard_error": 0.07, "cells": 128, "mean_from_the_stack_with_no_layer": 0.084}, "r2SCAN": {"vacuum_step_hafnia_less_silica_eV": -2.102, "slab_gap_eV": 3.582, "highest_filled_state_shares": {"O": 0.96, "Si": 0.03, "Hf": 0.0, "Al": 0.01, "Y": 0.01}, "lowest_empty_state_shares": {"O": 0.39, "Si": 0.0, "Hf": 0.6, "Al": 0.0, "Y": 0.0}, "threshold_shift_V": 1.306, "largest_force_left_eV_per_angstrom": 0.075, "dopants": {"Al": {"effective_coordination_number": 4.25, "oxygen_bond_angstrom": 1.8, "share_of_its_oxygens_on_Si": 0.71, "share_of_its_oxygens_on_Hf": 0.35}, "Y": {"effective_coordination_number": 5.26, "oxygen_bond_angstrom": 2.28, "share_of_its_oxygens_on_Si": 0.45, "share_of_its_oxygens_on_Hf": 0.77}}, "Si_O_Si_bridges": 38, "oxygens_on_one_Si": 20, "O_O_bonds": 0}, "structure_from_the_learned_potentials": {"cell_angstrom": [10.5, 10.5, 29.0], "elements": "O Si O O Si O O O Si O O O Si Si O O Si O O Si Si Si O O O O O O O Si Si O O Si O Si Si O Si O O O O O O O Si O O Si O Si O Si O Si O O O Si O O O Si O O Si Si O O O O O O Hf O O Hf O Hf O Hf O O Hf O O O O O O Hf O O Hf Hf O O Hf O Hf O O O O O O Hf Hf Hf O Hf O Hf Hf O Hf O O O O Hf O O O Hf Hf O O Hf O O O Hf O O Hf O O O Hf O O O O Al O O O Y O Al O Al O O Al Y O O Y Y O O", "tags": "11101001111001111000000001101101110011010000100011111010011010010000101122212222121121212211212111112211211111222112112211221221122212111222122111111111111111111111", "positions_angstrom": [[8.971, 8.169, 13.27], [9.266, 9.44, 12.26], [5.962, 6.155, 9.185], [5.727, 4.44, 7.423], [6.712, 0.504, 12.442], [9.86, 3.636, 6.023], [4.069, 10.345, 7.762], [9.275, 9.296, 10.643], [10.013, 3.897, 13.887], [6.832, 3.743, 9.701], [5.957, 9.71, 11.843], [3.89, 1.062, 5.419], [5.192, 7.603, 6.207], [7.12, 2.143, 9.818], [0.889, 5.15, 10.192], [3.233, 5.755, 9.17], [1.677, 6.277, 9.329], [2.062, 2.992, 5.772], [9.553, 6.292, 6.181], [6.739, 4.906, 8.58], [4.602, 10.347, 6.216], [10.162, 10.208, 6.649], [0.714, 2.523, 7.959], [4.682, 3.587, 5.335], [3.867, 2.398, 7.678], [0.366, 2.538, 14.216], [0.303, 9.866, 12.554], [0.279, 1.008, 5.852], [8.724, 1.967, 9.307], [8.355, 8.522, 9.53], [3.622, 2.554, 6.058], [1.75, 7.684, 10.097], [5.967, 0.986, 13.788], [8.808, 0.664, 16.507], [6.201, 0.14, 6.384], [4.479, 6.776, 9.051], [1.83, 10.067, 12.873], [0.679, 1.605, 10.358], [4.22, 1.172, 8.704], [3.274, 1.293, 10.002], [7.399, 4.626, 5.447], [4.439, 8.884, 5.509], [8.222, 4.952, 7.894], [5.248, 6.187, 5.412], [5.823, 1.393, 9.071], [1.017, 6.368, 7.888], [5.783, 4.693, 5.83], [9.318, 7.638, 8.517], [2.813, 8.912, 12.492], [1.484, 4.851, 11.67], [6.933, 1.699, 11.348], [2.142, 1.943, 10.935], [8.279, 0.094, 12.776], [8.778, 4.847, 6.347], [7.257, 6.256, 15.299], [7.301, 9.563, 6.887], [8.658, 9.953, 6.108], [1.897, 7.826, 17.721], [4.456, 7.639, 10.506], [10.303, 7.266, 7.272], [8.448, 3.663, 13.992], [10.142, 0.188, 8.203], [4.367, 7.405, 7.577], [5.784, 7.003, 14.662], [7.586, 9.566, 8.489], [0.325, 8.695, 6.619], [10.347, 1.604, 8.97], [0.586, 2.57, 6.344], [0.194, 4.618, 12.626], [6.732, 8.081, 6.484], [2.273, 1.142, 12.392], [7.344, 7.733, 10.485], [8.878, 9.438, 21.651], [5.378, 6.716, 21.85], [1.879, 8.19, 23.236], [1.728, 10.47, 18.274], [3.62, 1.794, 23.659], [0.125, 0.353, 22.13], [5.371, 4.186, 21.653], [0.125, 5.602, 22.136], [5.599, 7.8, 17.94], [5.38, 8.189, 23.24], [3.62, 5.29, 19.81], [6.352, 8.508, 15.058], [7.126, 0.352, 22.137], [3.729, 0.04, 19.907], [7.124, 1.791, 23.665], [9.824, 3.076, 17.517], [0.128, 9.485, 23.603], [1.876, 6.715, 21.848], [2.631, 2.92, 15.314], [9.054, 4.071, 19.492], [1.875, 1.466, 21.844], [1.913, 2.475, 17.957], [8.872, 2.938, 23.241], [1.982, 8.969, 19.603], [10.44, 0.734, 16.431], [7.144, 8.042, 19.973], [1.102, 3.61, 16.365], [7.198, 5.3, 20.035], [1.872, 2.937, 23.237], [7.131, 9.485, 23.613], [1.638, 5.111, 17.615], [8.253, 9.931, 15.68], [3.628, 7.045, 23.659], [3.686, 8.012, 19.609], [5.692, 5.135, 17.93], [5.398, 3.889, 19.485], [0.205, 1.381, 18.545], [7.118, 6.624, 18.474], [0.124, 1.79, 23.661], [3.626, 5.602, 22.135], [8.877, 6.716, 21.849], [3.709, 1.212, 18.237], [1.973, 4.034, 19.546], [8.875, 1.468, 21.847], [0.011, 6.852, 17.905], [8.629, 7.956, 17.906], [3.63, 9.488, 23.611], [0.129, 7.043, 23.664], [0.176, 2.833, 19.929], [8.78, 9.268, 19.575], [5.383, 9.436, 21.655], [5.376, 1.464, 21.851], [7.44, 2.838, 19.334], [8.879, 8.189, 23.237], [7.125, 5.601, 22.138], [0.183, 5.419, 19.866], [0.082, 8.098, 19.509], [3.625, 0.352, 22.134], [7.116, 4.234, 23.614], [1.882, 9.437, 21.65], [3.595, 2.802, 19.746], [5.372, 2.94, 23.239], [7.109, 0.144, 20.042], [10.447, 0.079, 20.066], [5.42, 9.137, 19.516], [8.866, 4.188, 21.656], [7.13, 7.042, 23.665], [1.872, 4.186, 21.654], [8.488, 7.998, 15.151], [0.118, 4.234, 23.61], [3.621, 4.237, 23.611], [5.383, 2.357, 18.091], [5.722, 7.021, 13.037], [1.97, 1.859, 14.13], [10.274, 4.761, 15.317], [1.955, 0.078, 14.419], [8.79, 5.419, 17.858], [5.77, 0.013, 15.641], [5.776, 10.477, 17.987], [5.991, 8.001, 11.559], [10.344, 7.808, 16.047], [2.863, 7.544, 11.434], [3.629, 0.144, 16.502], [8.705, 0.425, 18.178], [6.912, 1.311, 18.546], [8.048, 4.089, 16.023], [2.32, 3.434, 11.5], [4.5, 6.582, 15.531], [3.848, 6.524, 17.658], [1.593, 9.552, 16.291], [7.612, 1.785, 16.449], [2.462, 6.007, 12.178]]}, "structure_after_r2SCAN": {"cell_angstrom": [10.5, 10.5, 29.0], "elements": "O Si O O Si O O O Si O O O Si Si O O Si O O Si Si Si O O O O O O O Si Si O O Si O Si Si O Si O O O O O O O Si O O Si O Si O Si O Si O O O Si O O O Si O O Si Si O O O O O O Hf O O Hf O Hf O Hf O O Hf O O O O O O Hf O O Hf Hf O O Hf O Hf O O O O O O Hf Hf Hf O Hf O Hf Hf O Hf O O O O Hf O O O Hf Hf O O Hf O O O Hf O O Hf O O O Hf O O O O Al O O O Y O Al O Al O O Al Y O O Y Y O O", "tags": "11101001111001111000000001101101110011010000100011111010011010010000101122212222121121212211212111112211211111222112112211221221122212111222122111111111111111111111", "positions_angstrom": [[9.387, 8.165, 13.25], [9.465, 9.436, 12.204], [5.967, 6.159, 9.178], [5.727, 4.44, 7.423], [6.853, 0.479, 12.381], [9.86, 3.636, 6.023], [4.069, 10.345, 7.762], [9.368, 9.285, 10.598], [10.194, 3.91, 13.942], [6.827, 3.742, 9.698], [6.033, 9.725, 11.796], [3.89, 1.062, 5.419], [5.192, 7.603, 6.207], [7.142, 2.149, 9.784], [0.868, 5.242, 10.211], [3.233, 5.758, 9.182], [1.687, 6.319, 9.321], [2.062, 2.992, 5.772], [9.553, 6.292, 6.181], [6.739, 4.906, 8.58], [4.602, 10.347, 6.216], [10.162, 10.208, 6.649], [0.714, 2.523, 7.959], [4.682, 3.587, 5.335], [3.867, 2.398, 7.678], [0.578, 2.562, 14.185], [0.476, 9.992, 12.411], [0.279, 1.008, 5.852], [8.731, 1.989, 9.25], [8.392, 8.537, 9.514], [3.622, 2.554, 6.058], [1.816, 7.734, 10.069], [6.176, 1.019, 13.737], [9.465, 0.706, 16.452], [6.201, 0.14, 6.384], [4.479, 6.776, 9.051], [1.993, 10.12, 12.794], [0.668, 1.64, 10.365], [4.22, 1.172, 8.704], [3.241, 1.291, 9.96], [7.399, 4.626, 5.447], [4.439, 8.884, 5.509], [8.222, 4.952, 7.894], [5.248, 6.187, 5.412], [5.813, 1.395, 9.096], [1.017, 6.368, 7.888], [5.783, 4.693, 5.83], [9.318, 7.638, 8.517], [2.954, 8.934, 12.46], [1.504, 4.903, 11.658], [7.068, 1.683, 11.314], [2.146, 1.998, 10.885], [8.396, 0.006, 12.739], [8.778, 4.847, 6.347], [7.748, 6.338, 15.302], [7.301, 9.563, 6.887], [8.658, 9.953, 6.108], [2.561, 7.869, 17.65], [4.518, 7.622, 10.524], [10.303, 7.266, 7.272], [8.643, 3.661, 14.16], [10.142, 0.188, 8.203], [4.367, 7.405, 7.577], [6.303, 7.114, 14.666], [7.586, 9.566, 8.489], [0.325, 8.695, 6.619], [10.347, 1.604, 8.97], [0.586, 2.57, 6.344], [0.242, 4.654, 12.639], [6.732, 8.081, 6.484], [2.409, 1.198, 12.318], [7.416, 7.722, 10.471], [9.564, 9.46, 21.56], [6.064, 6.737, 21.759], [2.565, 8.211, 23.145], [2.407, 10.52, 18.178], [4.306, 1.815, 23.568], [0.811, 0.375, 22.038], [6.058, 4.208, 21.562], [0.811, 5.624, 22.045], [6.228, 7.834, 17.916], [6.066, 8.21, 23.149], [4.309, 5.304, 19.654], [6.937, 8.598, 15.039], [7.812, 0.373, 22.046], [4.376, 0.078, 19.832], [7.81, 1.813, 23.574], [10.375, 3.096, 17.571], [0.814, 9.506, 23.512], [2.562, 6.736, 21.757], [2.935, 2.95, 15.144], [9.721, 4.1, 19.418], [2.561, 1.487, 21.753], [2.532, 2.555, 17.859], [9.558, 2.96, 23.15], [2.6, 9.013, 19.515], [11.092, 0.884, 16.385], [7.822, 8.085, 19.905], [1.509, 3.655, 16.297], [7.844, 5.335, 19.953], [2.559, 2.959, 23.146], [7.818, 9.506, 23.522], [2.137, 5.171, 17.51], [8.946, 10.003, 15.565], [4.314, 7.067, 23.568], [4.315, 8.058, 19.57], [6.458, 5.126, 17.768], [6.066, 3.919, 19.37], [0.871, 1.407, 18.495], [7.776, 6.688, 18.409], [0.811, 1.812, 23.57], [4.312, 5.624, 22.044], [9.563, 6.737, 21.758], [4.346, 1.257, 18.155], [2.606, 4.057, 19.443], [9.561, 1.49, 21.756], [0.668, 6.882, 17.742], [9.223, 8.021, 17.749], [4.316, 9.509, 23.52], [0.816, 7.064, 23.573], [0.861, 2.844, 19.888], [9.447, 9.281, 19.48], [6.07, 9.458, 21.564], [6.062, 1.486, 21.76], [8.063, 2.878, 19.241], [9.565, 8.21, 23.146], [7.811, 5.622, 22.047], [0.853, 5.416, 19.827], [0.707, 8.104, 19.37], [4.311, 0.373, 22.043], [7.802, 4.255, 23.523], [2.568, 9.458, 21.559], [4.252, 2.821, 19.649], [6.058, 2.961, 23.148], [7.773, 0.186, 19.936], [11.17, 0.058, 19.984], [6.061, 9.182, 19.457], [9.553, 4.21, 21.565], [7.816, 7.063, 23.574], [2.559, 4.208, 21.563], [9.054, 8.031, 15.161], [0.804, 4.255, 23.519], [4.307, 4.258, 23.52], [6.014, 2.426, 17.949], [6.082, 7.093, 13.066], [2.175, 1.893, 14.036], [10.586, 4.778, 15.332], [2.169, 0.119, 14.333], [9.441, 5.478, 17.821], [6.381, 0.115, 15.583], [6.341, 10.542, 17.945], [6.092, 8.01, 11.544], [10.995, 7.846, 15.95], [2.919, 7.565, 11.407], [4.246, 0.205, 16.373], [9.404, 0.403, 18.108], [7.558, 1.352, 18.42], [8.314, 4.177, 16.161], [2.33, 3.491, 11.43], [5.023, 6.74, 15.559], [4.465, 6.586, 17.653], [2.305, 9.586, 16.202], [8.182, 1.75, 16.51], [2.492, 6.051, 12.171]]}, "run_times": ["melt and quench of 2 cells with the learned potential PET-MAD, 64 runs (164 atoms): 1,967 to 5,320 s each on 4 vCPUs (AMD EPYC, Intel Xeon).", "r²SCAN relaxation, 128 runs (164 atoms): 101 to 835 s each on 16 vCPUs (AMD EPYC, Intel Xeon).", "HSE06 single point, 4 runs (164 atoms): 487 to 615 s each on 16 vCPUs (AMD EPYC)."]}